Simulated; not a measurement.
{"formula": "Sr4MoO6", "space_group": "C2/c", "property": "relaxed structure and formation energy", "method": {"name": "r²SCAN+U (U = 2.7 eV on Mo)", "program": "our DFT code", "known_error": "On oxides and halides with a U in our tests, it missed measured formation enthalpies by 0.03 eV per atom and volumes by 1% on average. Its competing phases and elements may have used any of our builds. Put on one zero, their energies agreed within 0.13 meV per atom in nine of ten, but about one magnetic run in fifty ended in another state."}, "notes": ["A learned potential took the relaxation's first steps, and DFT finished it. No distortion of lower symmetry was looked for, except any that an order of spins or orbitals brings, so the crystal may be unstable against one.", "The hull is built from a list of measured and predicted phases of these elements, in the same method. Most of those were relaxed by a learned potential and then loosely by DFT, which in a few left the potential's cell as it was.", "The energies of the metals with a U, and of O₂, F₂ and Cl₂, each have a shift that is fitted to measured formation enthalpies.", "A label such as Sr1 counts that element's sites, in the structure's order.", "The formation energy is relative to fcc Sr (ferromagnetic in r²SCAN, unlike the real metal; the moments lower that metal by about 8 meV per Sr atom), Mo's fitted energy and O₂'s fitted energy.", "Our list of phases has no other structure of this formula, so none was compared.", "In r²SCAN+U, our DFT code puts Mo₂O₃, of which our lists have no measured sample, 0.2 eV per Mo below a mixture of Mo and MoO₂, with the metal at its fitted energy. VASP, whose U acts on other orbitals, puts it 0.1 eV above. So the energy of a reaction in which trivalent Mo changes its valence is unsure by a few tenths of an eV per Mo, which can bear on the energy above the hull. The U also works against Mo–Mo bonds, and removes the pairs of MoO₂'s measured structure.", "Its gap is called direct or indirect in the zone of the magnetic cell, which is twice as large as the crystal's primitive cell and folds its bands.", "The gap in r²SCAN+U may be too narrow, but a U on Mo or W can also open a gap in a crystal that is really a metal.", "r²SCAN+U can choose the wrong magnetic order, or give one to a crystal that really has none.", "With a U, an order of the d orbitals can distort a crystal far more than it really does."], "caution": "Some of these results are doubtful; see the notes after them.", "structure": {"cell": {"a": 9.763, "b": 9.765, "c": 7.01, "beta": 90.74}, "sites": [["Sr", "4e", 0, 0.1109, 0.25], ["Sr", "4e", 0, 0.745, 0.25], ["Sr", "8f", 0.1823, 0.4289, 0.3886], ["Mo", "4c", 0.25, 0.25, 0], ["O", "8f", 0.0735, 0.3547, 0.0588], ["O", "8f", 0.135, 0.0826, 0.9301], ["O", "8f", 0.2415, 0.3184, 0.7127]], "relaxed_in": "r²SCAN+U (U = 2.7 eV on Mo)", "before_relaxation": {"source": "a calculated one from the Alexandria database", "space_group": "R-3c", "cell": {"a": 9.961, "c": 12.037}, "sites": [["Sr", "6a", 0, 0, 0.25], ["Sr", "18e", 0.36, 0, 0.25], ["Mo", "6b", 0, 0, 0], ["O", "36f", 0.0276, 0.1849, 0.3995]]}}, "values": {"formation_energy_eV_per_atom": -2.84, "energy_above_hull_meV_per_atom": 27, "band_gap_eV": 1.51, "gap_is_direct": false, "least_direct_gap_eV": 1.53, "density_g_per_cm3": 5.39, "volume_Å3_per_atom": 15.19, "magnetic_order": "antiferromagnetic", "kind_of_order_is_decided_in_this_method": true, "net_moment_μB_per_formula_unit": 0.0, "dimensions_of_bonding": 3, "is_polar": false, "nearest_neighbours_Å": {"Mo–O": 2.04, "Sr–O": 2.46}, "neighbours": {"Sr1 and Sr3": "8 O at 2.57 to 2.88 Å", "Sr2": "6 O (2 at 2.46 and 4 at 2.47 Å) [distorted SrO₆ trigonal prism]", "Mo": "6 O (2 at 2.04, 2 at 2.05 and 2 at 2.12 Å) [MoO₆ octahedron]", "O1, O2 and O3": "1 Mo at 2.04 to 2.12 Å and 5 Sr at 2.46 to 2.88 Å"}, "shortest_distances_of_other_pairs_Å": {"Sr–Mo": 2.99, "Sr–Sr": 3.55}, "lowest_mixture_of_other_formulas": [{"formula": "Sr4Mo3O10", "space_group": "Pbca", "share_of_atoms": 0.515, "formation_energy_eV_per_atom": -2.695, "structure_is_by_analogy": true}, {"formula": "SrO", "space_group": "Fm-3m", "share_of_atoms": 0.485, "formation_energy_eV_per_atom": -3.05, "structure_is_from": "the Materials Project"}], "energy_above_that_mixture_meV_per_atom": 27}, "notes_on_the_results": {"notes": ["The crystal's relaxation began in space group R-3c with 22 atoms in the primitive cell, and didn't keep that symmetry.", "Through their 8 O, Sr1 and Sr3 each share faces with 4 Sr and 2 Mo, edges with 7 Sr, and corners with 6 Sr and 2 Mo. Through its 6 O, Sr2 shares faces with 2 Mo, edges with 9 Sr, and corners with 6 Sr (Sr–O–Sr 168 to 171°). Through its 6 O, Mo shares faces with 8 Sr, and corners with 6 Sr.", "Occupations of the d shells' natural orbitals, out of 1 for each spin, with U = 2.7 eV on Mo: Mo, majority 0.98, 0.97, 0.38, 0.35, 0.31 and minority 0.34, 0.33, 0.24, 0.19 × 2.", "The electrons with a U may settle in several states, and this is the lowest that a search found in this cell. The orbitals with a U have less symmetry than the starting structure, and the atoms were free to follow."]}, "run_times": {"relaxation_and_ground_state": ["The learned potential PET-MAD, first guess at the structure, which DFT may not use (22 atoms): 10 s on 4 vCPUs (Intel Xeon).", "Our DFT code, r²SCAN+U single point (22 atoms, 32 k-points, spin-polarised): 39 s on 4 vCPUs (AMD EPYC).", "Our DFT code, r²SCAN+U search for the lowest filling of the orbitals, 3 runs (spin-polarised, light settings): from 52 s (44 atoms, 4 k-points) to 5.7 min (22 atoms, 3×3×3 k-mesh) on 4 vCPUs (AMD EPYC), summing to 12 min.", "Our DFT code, r²SCAN+U single point, 10 runs (22 atoms): from 10 s (16 k-points, light settings) to 56 s (32 k-points, spin-polarised) on 4 vCPUs (AMD EPYC), summing to 5.6 min.", "Our DFT code, r²SCAN+U single point, 9 runs (44 atoms, spin-polarised): from 10 s (8 k-points, light settings) to 57 s (64 k-points) on 16 vCPUs (AMD EPYC), summing to 3.1 min.", "Our DFT code, r²SCAN+U relaxation, 4 runs (22 atoms, spin-polarised): from 26 s (30 k-points, 10 steps) to 38 s (128 k-points, 2 steps) on 16 vCPUs (AMD EPYC), summing to 2.0 min.", "Our DFT code, r²SCAN+U single point with band energies, 3 runs (44 atoms, 64 k-points, spin-polarised): from 51 s (bands at 20 k-points) to 2.0 min (bands at 60 k-points) on 16 vCPUs (AMD EPYC), summing to 3.9 min.", "Together these used 3.6 vCPU-hours."]}}